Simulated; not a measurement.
{"formula": "K3NdV2O8", "space_group": "P2_1/m", "property": "surface energy and band edges", "of": {"face": "(0 0 1)", "termination": "O (out of KVO2), with KVO (out of KVO2) at 1.63 Å and 2 O at 2.43 Å beneath it as cut"}, "method": {"name": "r²SCAN on a slab, with HSE06 for the band edges that are marked so", "program": "our DFT code", "known_error": "In our tests on ten faces, ionisation energies were on average 0.4 eV off in HSE06 and 0.8 in r²SCAN, and up to 1.1 and 1.7 too low (MgO), and seven faces' affinities 0.3 and 0.4 eV off on average, and up to 0.9 and 1.2; the surface energy is untested."}, "notes": ["The band edges are the crystal's own, and leave out the face's states in the gap.", "The cut isn't flat, but goes round some atoms.", "The cut breaks 26.9 K–O (2.73 to 2.97 Å) and 4.5 Nd–O (2.48 Å) bonds per nm², for the two new faces together.", "The band edges leave out the 4f levels of Nd, which may really lie in the gap and set the ionisation energy or the affinity.", "The slab is bare and stoichiometric. A learned potential (PET-OMat) chose its cut and starting positions, from which r²SCAN relaxed it, with its middle held. A reconstruction may have been missed.", "The remaining notes are on the crystal's structure and ground state.", "Nd is calculated as trivalent, with its 4f electrons held in the core, so their moment and levels are left out. Its PAW file is pslibrary's, regenerated with an added f projector that was set by agreement with VASP.", "The gap in r²SCAN is usually too narrow, but the 4f levels that are left out, above all Pr's and Tb's, can really lie inside a wide gap, and make the real one narrower still."], "caution": "Some of these results are doubtful; see the notes after them.", "values": {"surface_energy_J_per_m2": 0.7, "ionisation_energy_eV": 7.25, "electron_affinity_eV": 3.22, "ionisation_energy_hse06_eV": 8.01, "electron_affinity_hse06_eV": 2.77, "gap_at_face_eV": 3.28, "filled_surface_states_above_valence_top_eV": 0.75, "tensile_surface_stress_averaged_over_directions_N_per_m": 0.7, "outer_atoms_move_out_from_slab_middle_A": {"O": -0.23}}, "structure": {"cell": {"a": 7.532, "b": 5.927, "c": 9.912, "beta": 90.72}, "sites": [["K", "2e", 0.0052, 0.25, 0.1911], ["K", "2e", 0.3129, 0.25, 0.9198], ["K", "2e", 0.8643, 0.25, 0.5875], ["Nd", "2e", 0.507, 0.25, 0.2921], ["V", "2e", 0.3062, 0.25, 0.5763], ["V", "2e", 0.7416, 0.25, 0.9134], ["O", "2e", 0.2088, 0.25, 0.4196], ["O", "2e", 0.5266, 0.25, 0.5437], ["O", "2e", 0.6726, 0.25, 0.0779], ["O", "2e", 0.9636, 0.25, 0.9073], ["O", "4f", 0.2497, 0.0129, 0.6652], ["O", "4f", 0.3386, 0.5127, 0.1672]], "relaxed_in": "r²SCAN", "starting_structure": "a calculated one from the Materials Project", "slab": {"atoms": 84, "thickness_A": 29.7, "surface_cell": {"a": 5.93, "b": 7.53, "gamma": 90.0}}}, "ground_state": {"method": "r²SCAN", "program": "our DFT code", "energy_above_hull_meV_per_atom": 0, "magnetic_order_without_4f_moments": "none"}, "notes_on_the_results": {"notes": ["The surface stress isn't converged with thickness: a thinner slab gives 0.4 N/m.", "The remaining notes are on the crystal's structure and ground state.", "Learned potentials relaxed some other structures of this formula and put them higher, and DFT didn't calculate them, so one may still be lower."]}, "run_times": {"this_property": ["The learned potential PET-OMat, first guess at the structure, which DFT may not use (28 atoms): 13 s on 4 vCPUs (AMD EPYC).", "The learned potential PET-OMat, screening and relaxations of candidate slabs, 3 runs (at most 128 atoms): from 3.0 min (1 face) to 15 min (14 faces) on 16 vCPUs (Intel Xeon), summing to 22 min.", "Our DFT code, r²SCAN relaxation in a fixed cell, 6 runs (cell with vacuum): from 24 s (56 atoms, 6 k-points, 6 steps) to 62 s (84 atoms, 9 k-points, 9 steps) on 16 vCPUs, summing to 4.4 min.", "Our DFT code, r²SCAN single point, 9 runs: from 10 s (28 atoms, 48 k-points) to 50 s (84 atoms, 8 k-points, cell with vacuum) on 16 vCPUs, summing to 4.0 min.", "Our DFT code, r²SCAN single point, 3 runs: from 25 s (28 atoms, 36 k-points) to 38 s (56 atoms, 3 k-points, cell with vacuum) on 4 vCPUs (AMD EPYC), summing to 94 s.", "Our DFT code, r²SCAN single point with band energies, 3 runs (84 atoms, cell with vacuum): from 70 s (8 k-points, bands at 18 k-points) to 82 s (12 k-points, bands at 22 k-points) on 16 vCPUs (AMD EPYC), summing to 3.8 min.", "Our DFT code, r²SCAN single point with band energies, 2 runs (28 atoms, 18 k-points, bands at 1 k-point): 16 s each on 4 vCPUs (AMD EPYC).", "Our DFT code, HSE06 single point with band energies (28 atoms, 18 k-points, bands at 4 k-points): 3.4 min on 16 vCPUs (Intel Xeon).", "Our DFT code, HSE06 single point, 3 runs (56 atoms, cell with vacuum): from 13 min (3 k-points) to 34 min (6 k-points) on 16 vCPUs (AMD EPYC), summing to 63 min.", "Together these used 27 vCPU-hours.", "These runs were for 3 cuts of its faces together."]}}